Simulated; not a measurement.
{"formula": "Ni3RhTe8", "space_group": "C2/m", "property": "orbital make-up of the electronic states", "method": {"name": "r²SCAN+rVV10, with Löwdin's projections of the states", "program": "our DFT code", "known_error": "In our tests on 61 crystals, our DFT code and VASP agreed within 0.05 eV on a centre and 1 point on a share nine times in ten, but another choice of orbitals often changes a share by 10 to 60% of itself, and typically moves a centre by 0.1 eV, or by 0.3 for an early metal's d and 0.7 for a metal's p."}, "notes": ["Our DFT code projects the states on free atoms' orbitals, made orthogonal by Löwdin's method, and our own script averages over energy, so counts and shares are approximate.", "A shell's centre is the mean energy of the middle 80% of its filled states, over all its element's atoms, and its marks are the means around their 10% and 90% points. Its count includes its share of the bonds, so a formally empty shell has one too.", "Energies are from the Fermi level, and states are counted down to −12 eV, or −17 for Te 5s and Te 5p. A shell may have gaps between its marks, so its centre is a mean and needn't be a level. Weight in a distant band can pull a mark far out, and the centre too.", "Densities of states are of both spins, and are converged to about 5%, except beside narrow peaks and in dips. Those at the Fermi level are averaged over about 0.1 eV, so beside a steep edge they take in its tail.", "The rest of the states lies in shells that aren't named, such as most elements' outer s, or in no orbital, as between the atoms. Most metals' empty p shells aren't projected on, so their neighbours' counts and shares take in part of that weight.", "These states are calculated without spin–orbit coupling, which would split Te 5p."], "values": {"filled_shells": {"Ni 3d": {"electrons_per_atom": 8.8, "centre_eV": -2.55, "lower_mark_eV": -4.0, "upper_mark_eV": -1.5}, "Rh 4d": {"electrons_per_atom": 8.3, "centre_eV": -2.92, "lower_mark_eV": -5.1, "upper_mark_eV": -1.3}, "Te 5s": {"electrons_per_atom": 1.9, "centre_eV": -11.76, "lower_mark_eV": -13.2, "upper_mark_eV": -7.5}, "Te 5p": {"electrons_per_atom": 4.2, "centre_eV": -3.57, "lower_mark_eV": -6.0, "upper_mark_eV": -0.9}}, "states_at_the_fermi_level_per_eV_per_atom": 0.42, "mean_states_per_eV_per_atom_in_ranges_from_the_fermi_level": {"−1.5 to 0 eV": 0.56, "−0.3 to 0 eV": 0.38, "0 to 0.3 eV": 0.49, "0 to 1.5 eV": 0.57}, "shares_at_the_fermi_level_percent": {"Te 5p": 61, "Ni 3d": 27, "Rh 4d": 5, "Te 5s": 4, "the rest": 4}, "states_at_the_fermi_level_per_eV_per_atom_of_its_element": {"Ni 3d": 0.45, "Rh 4d": 0.24, "Te 5s": 0.023, "Te 5p": 0.39}}, "structure": {"cell": {"a": 10.591, "b": 7.771, "c": 8.545, "beta": 128.03}, "sites": [["Ni", "2a", 0, 0, 0], ["Ni", "4f", 0.25, 0.25, 0.5], ["Rh", "2b", 0, 0.5, 0], ["Te", "4i", 0.0475, 0, 0.334], ["Te", "4i", 0.4517, 0, 0.6599], ["Te", "8j", 0.2088, 0.2462, 0.1672]], "relaxed_in": "r²SCAN+rVV10", "starting_structure": "a calculated one from the Alexandria database"}, "ground_state": {"method": "r²SCAN+rVV10", "program": "our DFT code", "energy_above_hull_meV_per_atom": 2, "magnetic_order": "none"}, "notes_on_the_results": {"notes": ["Within 1.5 eV of the Fermi level the density of states, per eV and atom and averaged over about 0.1 eV, is highest (0.85) at the lower end of that range. Within 1.5 eV of the Fermi level it is lowest (0.38) at −0.20 eV."]}, "run_times": {"this_property": ["Our DFT code, r²SCAN+rVV10 single point with density of states (12 atoms, 6×6×6 k-mesh, 12×12×12 k-mesh for the density of states): 80 s on 16 vCPUs (AMD EPYC)."]}}